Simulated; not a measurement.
{"formula": "Sc10Sn3Bi3", "space_group": "P-62m", "property": "Bader charges", "method": {"name": "r²SCAN, with Bader's analysis of the density", "program": "our DFT code", "known_error": "In our tests on over 100 crystals, our DFT code's and VASP's mean charges of an element differed by 0.01 e in the median, and by about 0.3 e at most, in perchlorates, where our DFT code's match a calculation with all the electrons."}, "notes": ["Sites are numbered by element in the order of the structure's list, and are given only where an element's atoms differ by 0.05 e or more.", "A Bader charge is not an oxidation state: in a salt it's usually smaller, and in an alloy it also counts how the atoms share the space.", "Our own script averages the atoms' charges, and gives any maximum of the density on a bond between two like atoms of a non-metal or metalloid to those atoms.", "Electrons between the atoms, as in an electride, count as an atom's unless the density has a maximum there.", "The values leave out spin–orbit coupling."], "caution": "The crystal's structure or ground state is in some doubt; see the notes after the results.", "values": {"mean_charges_e": {"Sc": 1.26, "Sn": -2.25, "Bi": -1.96}, "charges_of_unlike_sites_e": {"Sc1": 1.3, "Sc2": 1.19, "Sc3": 1.29}, "mean_basin_volumes_Å3": {"Sc": 14.8, "Sn": 39.0, "Bi": 38.9}}, "structure": {"cell": {"a": 8.535, "c": 6.054}, "sites": [["Sc", "3f", 0.2408, 0, 0], ["Sc", "3g", 0.7612, 0, 0.5], ["Sc", "4h", "1/3", "2/3", 0.2439], ["Sn", "3f", 0.6116, 0, 0], ["Bi", "3g", 0.3916, 0, 0.5]], "relaxed_in": "r²SCAN", "starting_structure": "a calculated one from the Alexandria database"}, "ground_state": {"method": "r²SCAN", "program": "our DFT code", "energy_above_hull_meV_per_atom": 6, "magnetic_order": "ferromagnetic"}, "notes_on_the_results": {"notes": ["The remaining notes are on the crystal's structure and ground state.", "DFT often gives a metal weak moments that the real one lacks, so this one's may not be real."]}, "run_times": {"this_property": ["Our DFT code, r²SCAN single point with Bader charges (16 atoms, 288 k-points, spin-polarised): 1.8 min on 16 vCPUs (AMD EPYC)."]}}